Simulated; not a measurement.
{"formula": "Zr2PtAl2", "space_group": "P4/mbm", "property": "electric field gradients and quadrupole couplings", "method": {"name": "r²SCAN", "program": "dft", "known_error": "These runs use's own PAW data, which differ from the ground state's."}, "notes": ["The gradients are for atoms at rest. Vzz is the tensor's principal value of largest size. A coupling is the size of eQVzz/h, for the isotope's tabulated quadrupole moment Q (Stone, IAEA, INDC(NDS)-0833, 2021).", "Spin–orbit coupling is left out, which can move the gradients at and beside Pt. In our tests it moved some heavy elements' by next to nothing, and Bi's in Bi₂Se₃ by over half.", "We haven't compared a gradient at Pt with measurement, so the known error doesn't cover it."], "caution": "Some of these results are doubtful; see the notes after them.", "structure": {"cell": {"a": 6.479, "c": 4.349}, "sites": [["Zr", "4g", 0.1694, 0.6694, 0], ["Pt", "2b", 0, 0, 0.5], ["Al", "4h", 0.3601, 0.8601, 0.5]], "relaxed_in": "r²SCAN", "starting_structure": "a calculated one from the Alexandria database"}, "values": {"sites": {"Zr": {"Vzz_1e21_V_per_m2": -6.72, "asymmetry": 0.17, "isotope": "91Zr", "quadrupole_coupling_size_MHz": 28.6, "highest_NQR_line_MHz": 8.53}, "Pt": {"Vzz_1e21_V_per_m2": -6.22, "asymmetry": 0.0, "Vzz_axis": "along c"}, "Al": {"Vzz_1e21_V_per_m2": 1.07, "asymmetry": 0.2, "isotope": "27Al", "quadrupole_coupling_size_MHz": 3.8, "highest_NQR_line_MHz": 1.13}}}, "ground_state": {"method": "r²SCAN", "program": "dft", "energy_above_hull_meV_per_atom": 47, "magnetic_order": "none"}, "notes_on_the_results": {"notes": ["By Löwdin's projections in the DFT code, Pt's d orbitals hold 8.94 electrons, and dxy + dx²−y² − (dxz + dyz)/2 − dz² is −0.12, with z along the axis of Vzz. These counts move charge from anions to cations, so they compare only between sites with like neighbours, and to about 0.03 electron. A positive imbalance makes Vzz more positive, but uneven p orbitals, which aren't counted, often outweigh it.", "The gradient at Pt is what is left of large parts that cancel.", "At Zr and Al, a coarser mesh of k-points may change the gradient by up to a quarter, or by 0.04 × 10²¹ V/m² where it is small."]}, "run_times": {"this_property": ["r²SCAN single point with electric field gradients (10 atoms, 2,106 k-points): 90 s on 4 vCPUs (Intel Xeon).", "r²SCAN single point with electric field gradients on a coarser k-mesh as a check (10 atoms, 980 k-points): 39 s on 4 vCPUs (Intel Xeon).", "r²SCAN single point (10 atoms, 504 k-points): 15 s on 4 vCPUs (AMD EPYC).", "Together these used 9.6 vCPU-minutes."]}}